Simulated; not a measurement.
{"formula": "ScNbO4", "space_group": "Pnc2", "property": "point defect", "of": {"defect": "O vacancy", "site": ["O", "4c", 0.189, 0.2115, 0.2853]}, "method": {"name": "HSE06 supercell at one k-point, with the atoms held where r²SCAN left them after a search in PBEsol, and corrected for its size", "program": "VASP 6.6.1, with our DFT code for the band gap and the permittivities, and pydefect 0.10.1 for the correction", "known_error": "Seven anion vacancies' levels were 0.5 eV from measured ones on average."}, "notes": ["In such a compound of Nb, HSE06's gap may be too wide as well as too narrow, and the levels' depths err with it.", "The remaining notes are on the crystal's structure and ground state.", "In a wide-gap oxide of Ti, V, Nb, Ta, Mo or W, the gap in r²SCAN is typically 0 to 15% below the measured edge of absorption, by our tests."], "caution": "Some of these results are doubtful; see the notes after them.", "values": {"host_band_gap_eV": 4.92, "stable_charges": [2, 1, 0], "further_charges_may_be_stable": true, "transition_levels": [{"charges": "+2/+1", "above_valence_band_eV": 3.47, "below_conduction_band_eV": 1.45}, {"charges": "+1/0", "above_valence_band_eV": 4.19, "below_conduction_band_eV": 0.72}]}, "structure": {"cell": {"a": 5.104, "b": 4.813, "c": 5.705}, "sites": [["Sc", "2a", 0, 0, 0], ["Nb", "2b", 0.5, 0, 0.3667], ["O", "4c", 0.189, 0.2115, 0.2853], ["O", "4c", 0.337, 0.7397, 0.5658]], "relaxed_in": "r²SCAN", "starting_structure": "a calculated one from the Alexandria database"}, "ground_state": {"method": "r²SCAN", "program": "our DFT code", "energy_above_hull_meV_per_atom": 14, "magnetic_order": "none"}, "notes_on_the_results": {"notes": ["Charges from +2 to 0 were calculated, in a supercell of 96 atoms whose images lie 11.2 Å apart. There, at one mean-value k-point, away from Γ, VASP relaxed seven defect structures with PBEsol, and then, with r²SCAN, the best at each charge that the defect held. A relaxation stops, often at its first step in the second functional, once it is predicted to gain under 4 meV more in the first or 8 meV in the second, and that gain is counted. One that runs out of steps may have up to 50 meV left. The size correction (after Kumagai and Oba) uses a static permittivity of 18 to 29 by axis. Of two sites it is on the one that is lowest at a charge of +2, by 0.51 eV in PBEsol. Its other charges were started only there, and on another site its levels may differ.", "VASP then ran HSE06 on three of the defect's structures and on the perfect cell, with the atoms held. Those are the states that were stable in r²SCAN or might become so, and the hybrid hasn't tested any other charge. The valence-band top is the perfect cell's highest level, moved by r²SCAN's step from its k-point to the true top, and the gap of 4.9 eV is HSE06's by our DFT code.", "As the Fermi level rises through the gap, the defect's charge goes from +2 to +1, then 0. (+2/+1) lies 3.47 eV above the valence-band top and 1.45 eV below the conduction-band bottom. (+1/0) lies 4.19 eV above the valence-band top and 0.72 eV below the conduction-band bottom. No negative state was found to be stable in the gap.", "Counting from the valence-band top, the study from r²SCAN's energies, in the same gap, has (+2/+1) at 3.45 eV; (+1/0) at 4.08 eV.", "At a charge of +2, its nearest Nb (at first 1.94 Å away) moves about 0.35 Å outwards, and its 2 nearest Sc (at first 2.09 to 2.15 Å away) move about 0.25 Å outwards. At a charge of +1, with one unpaired electron and 77% of the atoms' spin on one Nb, its nearest Nb (at first 1.94 Å away) moves about 0.2 Å outwards, and its 2 nearest Sc (at first 2.09 to 2.15 Å away) move about 0.2 Å outwards. At a charge of 0, its nearest Nb (at first 1.94 Å away) moves about 0.05 Å outwards, and its 2 nearest Sc (at first 2.09 to 2.15 Å away) move about 0.05 Å outwards.", "No run was made at a negative charge, since the search stops where PBEsol shows no level of the defect's own for more electrons, so such a state isn't ruled out.", "The remaining notes are on the crystal's structure and ground state.", "The crystal lies 14 meV per atom above another structure of this formula, one from the Materials Project in space group P2/c."]}, "run_times": {"this_property": ["Our DFT code, r²SCAN single point (12 atoms, 72 k-points): 8 s on 4 vCPUs (AMD EPYC).", "Our DFT code, HSE06 single point with band energies (12 atoms, 36 k-points, bands at 2 k-points): 35 s on 16 vCPUs (AMD EPYC).", "Our DFT code, r²SCAN single point with band energies (12 atoms, 128 k-points, bands at 4 k-points): 10 s on 4 vCPUs (AMD EPYC).", "Our DFT code, r²SCAN DFPT Γ-point phonons, permittivity and Born charges with their ground state (12 atoms, 72 k-points, further k-points of its own for the field's response): 21 s on 16 vCPUs (AMD EPYC).", "pydefect, finite-size charge corrections, 9 runs: 2 to 3 s each on 4 vCPUs, summing to 22 s.", "Its runs, timed or not, include those on the perfect crystal, and the semilocal search for the defect's structures."]}}